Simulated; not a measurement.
{"formula": "LaMg3In2", "space_group": "C2/m", "property": "Bader charges", "method": {"name": "r²SCAN, with Bader's analysis of the density", "program": "our DFT code", "known_error": "In our tests on over 100 crystals, our DFT code's and VASP's mean charges of an element differed by 0.01 e in the median, and by about 0.3 e at most, in perchlorates, where our DFT code's match a calculation with all the electrons."}, "notes": ["Sites are numbered by element in the order of the structure's list, and are given only where an element's atoms differ by 0.05 e or more.", "A Bader charge is not an oxidation state: in a salt it's usually smaller, and in an alloy it also counts how the atoms share the space.", "Our own script averages the atoms' charges, and gives any maximum of the density on a bond between two like atoms of a non-metal or metalloid to those atoms.", "Electrons between the atoms, as in an electride, count as an atom's unless the density has a maximum there."], "structure": {"cell": {"a": 17.53, "b": 4.859, "c": 7.765, "beta": 111.54}, "sites": [["La", "4i", 0.1222, 0, 0.189], ["Mg", "4i", 0.0678, 0, 0.6976], ["Mg", "4i", 0.3059, 0, 0.0836], ["Mg", "4i", 0.3673, 0, 0.4944], ["In", "4i", 0.2326, 0, 0.6804], ["In", "4i", 0.4834, 0, 0.1704]], "relaxed_in": "r²SCAN", "starting_structure": "a calculated one from the Alexandria database"}, "values": {"mean_charges_e": {"La": 1.26, "Mg": 1.23, "In": -2.48}, "charges_of_unlike_sites_e": {"Mg1": 1.15, "Mg2": 1.24, "Mg3": 1.3, "In1": -2.75, "In2": -2.2}, "mean_basin_volumes_Å3": {"La": 26.6, "Mg": 10.6, "In": 47.8}}, "ground_state": {"method": "r²SCAN", "program": "our DFT code", "energy_above_hull_meV_per_atom": 27, "magnetic_order": "none"}, "run_times": {"this_property": ["Our DFT code, r²SCAN single point with Bader charges (12 atoms, 300 k-points): 14 s on 16 vCPUs (AMD EPYC)."]}}